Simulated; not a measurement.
{"formula": "Sr2Ag3Au", "space_group": "Fmmm", "property": "orbital make-up of the electronic states", "method": {"name": "r²SCAN, with Löwdin's projections of the states", "program": "our DFT code", "known_error": "In our tests on 61 crystals, our DFT code and VASP agreed within 0.05 eV on a centre and 1 point on a share nine times in ten, but another choice of orbitals often changes a share by 10 to 60% of itself, and typically moves a centre by 0.1 eV, or by 0.3 for an early metal's d and 0.7 for a metal's p."}, "notes": ["Our DFT code projects the states on free atoms' orbitals, made orthogonal by Löwdin's method, and our own script averages over energy, so counts and shares are approximate.", "A shell's centre is the mean energy of the middle 80% of its filled states, over all its element's atoms, and its marks are the means around their 10% and 90% points. Its count includes its share of the bonds, so a formally empty shell has one too.", "Energies are from the Fermi level, and states are counted down to −12 eV. A shell may have gaps between its marks, so its centre is a mean and needn't be a level. Weight in a distant band can pull a mark far out, and the centre too.", "Densities of states are of both spins, and are converged to about 5%, except beside narrow peaks and in dips. Those at the Fermi level are averaged over about 0.1 eV, so beside a steep edge they take in its tail.", "The empty d shell of Sr is projected on for the shares, and not for the counts.", "The d shell of Sr is wide enough to take in part of the neighbours' states, so its weight at the Fermi level can be too high.", "These states are calculated without spin–orbit coupling, which would split Au 5d."], "caution": "Some of these results are doubtful; see the notes after them.", "values": {"filled_shells": {"Ag 4d": {"electrons_per_atom": 9.9, "centre_eV": -4.97, "lower_mark_eV": -5.8, "upper_mark_eV": -3.9}, "Au 5d": {"electrons_per_atom": 9.9, "centre_eV": -4.47, "lower_mark_eV": -5.6, "upper_mark_eV": -3.7}}, "states_at_the_fermi_level_per_eV_per_atom": 0.34, "mean_states_per_eV_per_atom_in_ranges_from_the_fermi_level": {"−1.5 to 0 eV": 0.28, "−0.3 to 0 eV": 0.28, "0 to 0.3 eV": 0.39, "0 to 1.5 eV": 0.59}, "shares_at_the_fermi_level_percent": {"Sr 4d": 39, "Ag 4d": 4, "Au 5d": 2, "the rest": 56}, "states_at_the_fermi_level_per_eV_per_atom_of_its_element": {"Sr 4d": 0.39, "Ag 4d": 0.025, "Au 5d": 0.037}}, "structure": {"cell": {"a": 8.055, "b": 9.507, "c": 16.456}, "sites": [["Sr", "8f", 0.25, 0.25, 0.25], ["Sr", "8g", 0.2473, 0, 0], ["Ag", "8i", 0, 0, 0.3342], ["Ag", "16m", 0, 0.2485, 0.417], ["Au", "8i", 0, 0, 0.1667]], "relaxed_in": "r²SCAN", "starting_structure": "a calculated one from the Alexandria database"}, "ground_state": {"method": "r²SCAN", "program": "our DFT code", "energy_above_hull_meV_per_atom": 15, "magnetic_order": "none"}, "notes_on_the_results": {"notes": ["Within 1.5 eV of the Fermi level the density of states, per eV and atom and averaged over about 0.1 eV, is highest (0.74) at +1.45 eV. Within 1.5 eV of the Fermi level it is lowest (0.22) at the lower end of that range.", "The rest of the states lies in shells that aren't named, such as most elements' outer s, or in no orbital, as between the atoms. At the Fermi level it is so large that the named shells are a poor description. Most metals' empty p shells aren't projected on, so their neighbours' counts and shares take in part of that weight.", "The remaining notes are on the crystal's structure and ground state.", "Another structure of this formula, one from Alexandria in space group Cm, lies 13 meV per atom below the crystal."]}, "run_times": {"this_property": ["Our DFT code, r²SCAN single point with density of states, 2 runs (12 atoms, 6×6×6 k-mesh, 12×12×12 k-mesh for the density of states): 76 s to 1.7 min each on 16 vCPUs (Intel Xeon).", "Of these, the runs added for the analysis of the shells (methods run: r²SCAN) used 27 vCPU-minutes.", "Of these, the runs added for the analysis of the Fermi level (methods run: r²SCAN) used 20 vCPU-minutes.", "A calculation may also rest on runs that weren't added for it."]}}